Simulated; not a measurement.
{"formula": "La2Au7Al12", "space_group": "P-3", "property": "plasma frequency and Fermi velocity", "method": {"name": "r²SCAN", "program": "The DFT code and BoltzTraP2 26.3.1", "known_error": "In our tests on 28 metals, its plasma frequencies missed the measured ones by 13% in the median and were mostly too high, most of all in the magnets Fe and FeSn, at 1.7 and 2.6 times the measured."}, "notes": ["BoltzTraP2 interpolated the bands from 6107 irreducible k-points. The sums over the Fermi surface are at 300 K, without spin–orbit coupling. The plasma frequency is Drude's, unscreened. All electrons are taken to have one mean free path λ, which isn't calculated. Correlations that make electrons heavier are left out."], "values": {"plasma_frequency_eV": 3.99, "rms_fermi_velocity_1e5_m_per_s": 5.84, "resistivity_times_mean_free_path_1e-16_ohm_m2": 19.1, "lowest_plasma_frequency_eV": 3.44, "highest_plasma_frequency_eV": 4.9, "resistivity_times_mean_free_path_along_best_axis_1e-16_ohm_m2": 13.5, "resistivity_times_mean_free_path_along_worst_axis_1e-16_ohm_m2": 24.2}, "structure": {"cell": {"a": 10.456, "c": 4.172}, "sites": [["La", "2d", "1/3", "2/3", 0.2376], ["Au", "1a", 0, 0, 0], ["Au", "6g", 0.1109, 0.4069, 0.7342], ["Al", "6g", 0.0552, 0.623, 0.7531], ["Al", "6g", 0.1199, 0.8529, 0.2336]], "relaxed_in": "r²SCAN", "starting_structure": "a calculated one from the Alexandria database"}, "ground_state": {"method": "r²SCAN", "program": "dft", "energy_above_hull_meV_per_atom": 61, "magnetic_order": "none"}, "notes_on_the_results": {"notes": ["The plasma frequency is 3.44 eV in the ab plane and 4.90 along c, with a root mean square of 3.99. On their own k-mesh, these sums have 0.34 states per eV and atom at the Fermi level.", "The resistivity times λ is 24.2 × 10⁻¹⁶ Ω m² in the ab plane and 13.5 along c, with a harmonic mean of 19.1."]}, "run_times": {"this_property": ["r²SCAN single point with band energies, 18 runs (21 atoms, 144 k-points): from 15 s (bands at 38 k-points) to 91 s (bands at 1,018 k-points) on 16 vCPUs, summing to 13 min.", "BoltzTraP2, band interpolation and Boltzmann transport, 5 runs (21 atoms, 9 bands): from 4 s (38 irreducible k-points) to 29 s (2,066 irreducible k-points) on 4 vCPUs (AMD EPYC), summing to 53 s.", "BoltzTraP2, band interpolation and Boltzmann transport (21 atoms, 9 bands, 6,107 irreducible k-points): 1.8 min on 32 vCPUs (AMD EPYC).", "Together these used 4.5 vCPU-hours."]}}